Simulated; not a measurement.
{"formula": "ZnWO4", "space_group": "C2/c", "property": "effective masses", "method": {"name": "r²SCAN+rVV10 without spin–orbit coupling or phonons, as the bare bands' conductivity masses, averaged over each edge's carriers at 300 K", "program": "The DFT code and BoltzTraP2 26.3.1", "known_error": "In our tests against HSE06 with spin–orbit coupling, r²SCAN's mean masses were 8% off for the electrons of 12 semiconductors and 13% off for the holes of nine, which were mostly too light."}, "notes": ["A carrier's mass is the harmonic mean over directions.", "The distance to the next band is the least at one k-point, among the states within 0.1 eV of the edge.", "Coordinates of k are in the reciprocal axes of the conventional cell.", "The remaining notes are on the crystal's structure and ground state.", "In a wide-gap oxide of Ti, V, Nb, Ta, Mo or W, the gap in r²SCAN+rVV10 is typically 0 to 15% below the measured edge of absorption, by our tests."], "caution": "The crystal's structure or ground state is in some doubt; see the notes after the results.", "structure": {"cell": {"a": 6.424, "b": 12.383, "c": 4.757, "beta": 131.7}, "sites": [["Zn", "4e", 0, 0.119, 0.25], ["W", "4e", 0, 0.5914, 0.25], ["O", "8f", 0.2251, 0.4551, 0.2557], ["O", "8f", 0.2282, 0.3222, 0.7672]], "relaxed_in": "r²SCAN+rVV10", "starting_structure": "a calculated one from the Alexandria database"}, "values": {"electron_mass_mₑ": 3.0, "electron_masses_by_direction_mₑ": {"at 15° from c": 1.9, "along b": 3.7, "at 15° from the normal to the bc plane": 4.6}, "electron_mass_within_layers_mₑ": 2.7, "electron_density_of_states_mass_mₑ": 3.8, "effective_density_of_conduction_states_at_300_K_per_cm3": 1.9e+20, "conduction_bottom_at": "Γ", "distance_to_the_next_conduction_band_eV": 0.34, "hole_mass_mₑ": 1.5, "hole_masses_by_direction_mₑ": {"at 10° from a": 0.91, "at 10° from the normal to the ab plane": 1.5, "along b": 4.5}, "hole_mass_within_layers_mₑ": 1.1, "hole_density_of_states_mass_mₑ": 2.7, "effective_density_of_valence_states_at_300_K_per_cm3": 1.1e+20, "valence_top_at": "near k = (0.55, 0.99, −0.36)", "distance_to_the_next_valence_band_eV": 0.29}, "ground_state": {"method": "r²SCAN+rVV10", "program": "dft", "energy_above_hull_meV_per_atom": 67, "magnetic_order": "none"}, "notes_on_the_results": {"notes": ["The remaining notes are on the crystal's structure and ground state.", "The crystal lies 67 meV per atom above another structure of this formula, a measured one (COD 1520641) in space group P2/c."]}, "run_times": {"this_property": ["r²SCAN+rVV10 single point with band energies, 5 runs (12 atoms, 75 k-points): from 5 s (bands at 320 k-points) to 9 s (bands at 283 k-points) on 16 vCPUs (AMD EPYC), summing to 36 s.", "r²SCAN+rVV10 single point with band energies (12 atoms, 75 k-points, bands at 1 k-point): 7 s on 4 vCPUs (AMD EPYC).", "BoltzTraP2, band interpolation and Boltzmann transport (12 atoms, 5 bands, 612 irreducible k-points): 11 s on 4 vCPUs (AMD EPYC).", "Together these used 11 vCPU-minutes."]}}